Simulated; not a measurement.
{"formula": "NbV3Mn4", "space_group": "Pmmm", "property": "plasma frequency and Fermi velocity", "method": {"name": "r²SCAN", "program": "The DFT code and BoltzTraP2 26.3.1", "known_error": "In our tests on 28 metals, its plasma frequencies missed the measured ones by 13% in the median and were mostly too high, most of all in the magnets Fe and FeSn, at 1.7 and 2.6 times the measured."}, "notes": ["BoltzTraP2 interpolated the bands from 315 irreducible k-points. The sums over the Fermi surface are at 300 K, without spin–orbit coupling. The plasma frequency is Drude's, unscreened. All electrons are taken to have one mean free path λ, which isn't calculated. Correlations that make electrons heavier are left out.", "These are the figures of the magnetic order that is given, and can change much with that order.", "The remaining notes are on the crystal's structure and ground state.", "r²SCAN can give a metal moments that are too large, or that the real one lacks, and can choose the wrong order.", "r²SCAN's large moments on V made several metals' volumes over 5% too large in our tests."], "values": {"plasma_frequency_eV": 4.68, "rms_fermi_velocity_1e5_m_per_s": 4.49, "resistivity_times_mean_free_path_1e-16_ohm_m2": 10.9, "lowest_plasma_frequency_eV": 4.31, "highest_plasma_frequency_eV": 4.86, "resistivity_times_mean_free_path_along_best_axis_1e-16_ohm_m2": 9.76, "resistivity_times_mean_free_path_along_worst_axis_1e-16_ohm_m2": 13.0, "spin_polarisation_of_current_percent": 18}, "structure": {"cell": {"a": 3.013, "b": 4.271, "c": 8.6}, "sites": [["Nb", "1a", 0, 0, 0], ["V", "1c", 0, 0, 0.5], ["V", "2r", 0, 0.5, 0.2531], ["Mn", "1f", 0.5, 0.5, 0], ["Mn", "1h", 0.5, 0.5, 0.5], ["Mn", "2s", 0.5, 0, 0.2589]], "relaxed_in": "r²SCAN", "starting_structure": "a calculated one from the Alexandria database"}, "ground_state": {"method": "r²SCAN", "program": "dft", "energy_above_hull_meV_per_atom": 47, "magnetic_order": "ferrimagnetic"}, "notes_on_the_results": {"notes": ["The plasma frequency is 4.86 eV along a, 4.85 along b and 4.31 along c, with a root mean square of 4.68.", "The resistivity times λ is 9.76 × 10⁻¹⁶ Ω m² along a, 10.5 along b and 13.0 along c, with a harmonic mean of 10.9.", "The mean plasma frequency is 3.60 eV for the majority spin and 3.00 eV for the minority spin, which add in squares. In these sums the two spins have 0.33 and 0.24 states per eV and atom, with root-mean-square velocities of 4.53 and 4.43 × 10⁵ m/s. With one relaxation time, the current's spin polarisation is 18%, in favour of the majority spin."]}, "run_times": {"this_property": ["r²SCAN single point with band energies, 3 runs (8 atoms, 800 k-points, spin-polarised): from 16 s (bands at 130 k-points) to 21 s (bands at 315 k-points) on 16 vCPUs (AMD EPYC), summing to 55 s.", "BoltzTraP2, band interpolation and Boltzmann transport, 2 runs (8 atoms, 19 bands): 9 s (130 irreducible k-points) and 9 s (315 irreducible k-points) on 4 vCPUs (AMD EPYC).", "Together these used 16 vCPU-minutes."]}}